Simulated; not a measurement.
{"film": "CoSi2", "face": "CoSi₂(110)", "precursor": "Co(acac)2", "co_reactants": ["SiH2I2"], "abbreviations": {"Hacac": "acetylacetone (enol), C5H8O2", "acac": "acetylacetonate, C5H7O2"}, "about": "A calculated cycle of thermal atomic layer deposition (ALD), in growth on one face of the film itself, so it says nothing of nucleation on another material. Its values are calculated, and use a measurement only where they say so. The precursor and the process may never have been tried, and volatility wasn't calculated. * marks an adsorbed species, (g) a gas and (s) a solid. Formulas show which atoms are joined, and no multiple bonds.", "caveat": "In rev-vdW-DF2's tests of this slab with Cl, CO and an adatom, a finer k-mesh than the energies' moved an energy of adsorption by up to 0.03 eV (1.8%), a wider cell (where the site was the same) by 0.02 eV (1.3%), and more held layers by 0.03 eV (1.8%), where the percentages are of those energies' mean size.", "series": ["Thermal ALD on CoSi₂(110) with SiH2I2, in which the metal's precursor changes", "Thermal ALD on CoSi₂(110) from Co(acac)2, in which the co-reactant changes", "Thermal ALD from Co(acac)2 and SiH2I2, in which the film or its face changes"], "conditions": "Co(acac)2 at 10 Pa for 2 s, then SiH2I2 at 100 Pa for 10 s, each followed by 5 s in vacuum.", "method": {"slab": "The slab was cut from the crystal at rev-vdW-DF2's lattice (a = 5.349 Å), and is 7.6 Å thick, with its lowest 60% of atoms held and Co and Si outermost. In rev-vdW-DF2 its surface energy is 16% above that of the lowest face that was tried, (111), at chemical potentials midway between those of the film's equilibria with its two neighbouring solids.", "dft": "Plane-wave PAW DFT in our DFT code. Each adsorbed fragment and each step was calculated alone on a slab about 11 to 14 Å wide. Learned potentials proposed poses and paths, and rev-vdW-DF2 gave the structures and the adsorbates' harmonic vibrations. r²SCAN+rVV10, optB88-vdW and RPBE are single points on those. optB88-vdW is close kin to rev-vdW-DF2, so their agreement shows little. RPBE has no dispersion, and can leave a molecule unbound on those structures, which acts as a false barrier to its landing, so its kinetics means little for bulky precursors.", "network": "The steps were listed by rule: the loss of each ligand, the scissions of small fragments, chosen transfers of H and of ligands, and the ways to volatile products. A step outside that list may be faster. A metal complex or silane that any of our cycles doses is taken only in the pose in which it lands, even where a step makes it on the face. Some have a form that is lower by 0.2 to about 2 eV, so such a step can be far too slow. A larger ligand breaks down only by the one or two routes that a rough search with the learned potential PET-MAD found easiest, and takes H in one order. That choice matters: for one Ru precursor, adding other cycles' carbon fragments cut the growth 7 to 600 times, and the precursor's own deposition thousands of times.", "rates": "Harmonic transition-state theory, on the adsorbates' own modes less a saddle's lowest, with those under 50 cm⁻¹ raised to that, and ideal gases with their full entropy. There's no tunnelling, and equivalent paths count once. Diffusion and a molecule's landing in its adsorbed state are assumed to have no barrier. An atom joins or leaves a solid, with no barrier, as a bare adatom. On a flat face a lone one usually lies well above the solid, so the last ligand may leave more easily at a real step or island. A metal atom can also do so with one of the face's O, as at a kink, and in a further run with one halogen. Either can give etching, which may or may not be real. Where DFT's layers of a compound film's own elements, or of Al or Zn, gather into islands, atoms also pass straight between those and the solids, which can speed etching as well as growth, though a step's values are a lone adatom's. Other atoms first have to leave theirs.", "simulation": "Our own mean-field rate equations, with 15 sites a nm² and nothing fitted to measurements, ran from the clean face for up to 100 cycles. Residues can go on building up for thousands, so even a growth that isn't marked as still changing may later fall, or stop. By-products never return, one with a metal, Si or B but no C or H leaves no faster than its vapour pressure in that functional allows (where it isn't also a reactant, and the calculated solids and 100 Pa of O2 can make it up; RPBE's is often many powers of ten above the others', and can give false etching), and the face keeps its structure. In a cycle, residues stay on top and block the face, and a solid that their chemical potentials favour is only noted. The precursor was also run by itself, on the steps that all its cycles on this face share, and once more with its metal's carbides, nitrides, oxides and phosphides free to grow and one atomic layer of the film within reach. Any carbon of its own can also become graphite, with no barrier, in a third such run, and in no other. In those three its own O, and its N except on a nitride, are crowded as its other fragments are. No other solid has a surface of its own, so the model can miss the growth of an oxide that ends a real window. The cycles ended sooner only where they repeated exactly, or were very slow to integrate. Any others are marked as still changing if their deposit varied by over 5% plus 0.005 atoms a nm² in the last 30, unless they swing. A swing's mean can depend on the time steps. The metal and each calculated compound of the film's two elements can grow, with no barrier to nucleation or to mixing, though a bare metal atom reaches a compound only through its pure solid, and one atomic layer of the earlier film can react in each cycle, or in the whole of a reactant's run by itself. Many windows rest on that depth. Si or B that nothing takes up stays adsorbed, so its dose limits itself by assumption. Bare foreign adatoms that are under 1e-20 a site name no solid, unless the face also holds islands of them, or bare carbon chains.", "crowding": "A fragment's binding weakens as in DFT's layers of it, or of one with the same two or more atoms other than H, and steeply beyond the densest, which a small cell can make too sharp for a large ligand. Any other, and NH3, is raised by the layer's spreading pressure times its van der Waals footprint, and if it's volatile by at most its binding. Any attraction in DFT's layers is left out, unless single atoms gather into islands. A gas with a calculated vapour pressure counts as volatile above 1e-4 Pa, a sharp switch that can itself start or stop the growth. Only this cycle's own layers lend their curves, so another cycle on this face may crowd the same fragment differently. A molecule that may lie on top of the layer takes almost no room, so one that evaporates slowly can pile up past a layer. A metal complex's saddle is raised as its reactants are, and any other by the mean of its two sides. There are no hydrogen bonds between unlike species, so NH3 and H2O are hindered too much. In 5678 of our rev-vdW-DF2 calculations of a fragment or a saddle in a layer of another, made after this rule was chosen, the mean rise was 0.52 eV, and 0.80 eV by this rule, whose mean error was 0.50 eV (77% of the rises' mean size). 40% of those layers were of O, CO, Cl or F, and 75% on pure metals. A full layer can jam, since a step's products need their whole size in it, which can give a false lack of growth. Growth can be very sensitive to those sizes: making one residue 7% smaller cut one cycle's a hundredfold, and giving fragments that differ only in H their own sizes, in place of one, moved some onsets by over 200 K, in several functionals alike. The model also assumes that H crowds only H, that bare metal atoms crowd only each other, that a co-reactant's own O, N, halogen, Si, B, Al or Zn species crowd only each other (but for O beside a halide or oxide precursor), and that all the rest crowd each other. In DFT's layers those groups do crowd each other. The assumption stands in for a real layer's defects and for reactions on top of it, so the groups' amounts can add up to more than a real face holds. One further run has a single group. Where a layer was calculated in two cells, and its lone fragment binds more strongly in the wider one than in the narrower, that gain is left out, as is any smaller repulsion."}, "checks_against_measurements": ["This model missed our pass mark against published processes (70% of each outcome right, and temperatures within 50 K, better than guessing their median and 75% in order). So did an earlier version, whose cases guided its changes. It ran at its own doses, on flat faces, and is fitted to no case, but wasn't built blind to any. Growth counted, self-limited or not, at any temperature that the paper tried, unless one foreign solid stayed favoured. The figures are rev-vdW-DF2's. Its new cases are too few for a pass. Of 6 processes that grew the metal, it grew it in 3, but all of those are just old cases with one more dose. In 6 that grew an oxide or a nitride, it grew no metal, but nothing else either. For 7 precursors, its temperatures of decomposition were a mean 219 K from the published ones (42% of the absolute temperature; +162 K with its sign), or 120 K (23%; +40 K) if their carbon can become graphite, against 85 K for guessing their median. Many of the published ones are only upper bounds, and one is disputed. On the old cases, which are no test of the changes, it grew the metal in 19 of the 24 that did (RPBE in 4, and rev-vdW-DF2 in 2 if every adsorbate crowds every other), and wrongly in 3 of the 11 that didn't. It was off by 78 K (16%; +58 K) in 18 lowest reported temperatures of growth, against 47 K for guessing, and by 267 K (50%; +255 K) in 8 of decomposition, or 126 K (24%; +37 K) with graphite, against 86 K. Temperatures outside 50 to 650 °C count as those ends, and without graphite 9 of the 15 precursors didn't decompose below 650 °C. Most of the processes that grew the metal burn the ligands of Ru, Rh or Ir, and none confirms the model's growth from a chloride, or of a silicide or an aluminide.", "The model also missed our pass mark on published processes for Co, Cu, Ni, Pt, W and four nitrides, with no silicide or aluminide among them. They were listed beforehand, but the model was then changed after runs on closely related cycles, and a few weren't calculated. In rev-vdW-DF2 it grew the metal in 13 of 15 that did (7 if every adsorbate crowds every other, and 4 in RPBE), though two of those were only a Cu precursor's own decomposition. The count stayed at 13 until more of nitrogen's steps were added, which made it 14, but that came after these results had been seen, so the gain is no test. It grew the metal in just 2 of 12 more that had been set aside as poorer tests. It grew a conducting nitride in 2 of 10 that did, and only from 450 °C. Of 28 that gave an oxide, another nitride or nothing, it wrongly grew the conductor in 11 (4 with that crowding), and nothing in 14. With O₂ or O₃ as the only co-reactant, all 12 processes of Co, Cu, Ni and W really gave oxides, but it gave the metal in 7. It was off by a mean 122 K (23% of the absolute temperature; +89 K with its sign) in 11 lowest reported temperatures of growth, most of all on the nitrides, against 79 K for guessing their median. In 11 temperatures of decomposition, many only bounds and none on Cu or Ni, it was off by 264 K (51%; +264 K), or 135 K (26%; +84 K) with graphite, against 66 K. Those figures count as 650 °C the 2 that didn't grow below that, and the 7 that didn't decompose (1 with graphite).", "Against the tabulated enthalpies of 26 whole reactions of 12 precursors (halides, carbonyls and RuO₄), for each molecule of precursor, the mean absolute error was 1.57 eV (47% of the mean size) in rev-vdW-DF2, 1.59 (47%) in r²SCAN+rVV10, 1.94 (57%) in optB88-vdW and 1.76 (52%) in RPBE. Every one was too far uphill in every method, so the methods' spread doesn't show this error. VASP repeated three of them in all but RPBE, and was a further 0.05 to 0.36 eV uphill (2% to 13% of the error). In rev-vdW-DF2, 93 differences between them of over 0.3 eV (5.1 on average) were 15% off, and 95% had the right sign. So rev-vdW-DF2 missed our pass mark (0.5 eV and 15%). For 3 that burn two precursors' ligands, the mean absolute error was 5.53 eV (8.9% of the mean size) in rev-vdW-DF2, 4.46 (7.1%) in r²SCAN+rVV10, 5.67 (9.1%) in optB88-vdW and 4.88 (7.8%) in RPBE. So rev-vdW-DF2 missed our pass mark (the same).", "Against 15 barriers of small molecules on Ru, Rh, Ir and NiAl, derived from measurements (three are those of functionals that match molecular beams, one of them RPBE), the mean absolute error was 0.41 eV (46% of the mean size) in rev-vdW-DF2, 0.50 (55%) in r²SCAN+rVV10, 0.35 (39%) in optB88-vdW and 0.16 (18%) in RPBE. On average rev-vdW-DF2 put the 7 from the gas 0.56 eV (77%) too low, the 5 splittings on the surface 0.29 eV (31%) too low and the 3 recombinations 0.28 eV (22%) too high. In rev-vdW-DF2, 29 differences between them of over 0.2 eV (0.87 on average) were 58% off, and 86% had the right sign. So rev-vdW-DF2 missed our pass mark (0.2 eV and 25%, with differences under 50% off and 85% right in sign). RPBE met it. Trends between faces are barely tested. No measured case had a halogen, a precursor or a large ligand, or was on Mo or a silicide.", "Against 9 binding energies of H, O and small molecules on Ru, Rh and Ir, derived from measurements, the mean absolute error was 0.33 eV (29% of the mean size) in rev-vdW-DF2, 0.49 (43%) in r²SCAN+rVV10, 0.33 (29%) in optB88-vdW and 0.29 (25%) in RPBE. In rev-vdW-DF2, all of them were too strong. RPBE's error is mostly that of NH₃ and two alkanes, which it binds too weakly or not at all. In rev-vdW-DF2, 7 differences between them of over 0.2 eV (0.61 on average) were 25% off, and 100% had the right sign. So rev-vdW-DF2 missed our pass mark (0.2 eV and 25%, with differences under 50% off and 85% right in sign). Trends between faces are barely tested. No measured case had a halogen, a precursor or a large ligand, or was on Mo or a compound."], "this_network": {"fragments": 99, "steps": {"with a saddle": 130, "with no saddle on their lowest proposed path": 3, "with an estimated top": 3, "dropped, since a fragment of theirs falls apart by itself": 2}, "layers": 16}, "how_steps_are_given": "Each functional's list is the reaction energy and the barrier (electronic, in eV), and log10 of the rate constant per second at 200, 300 and 400 °C. All are for the bare face, and count from reactants that lie apart, so crowding changes them. A rate is the constant times each reactant's coverage, and a landing's is for one site at its dose's pressure. The bonds and the prefactor are rev-vdW-DF2's, and the prefactor goes with the electronic barrier at 300 °C. The lists of fastest steps rank only scissions, chosen transfers and desorption, and not additions or most other reverse steps, which may be faster.", "cycle": {"simulation": "rev-vdW-DF2's at 400 °C", "outcome": "no growth of CoSi2, with solid C favoured", "route": "A closed route for one unit of film, which doesn't run at any useful rate. It's pieced together from the commonest steps in any of that simulation's cycles, with a preference for taking up a co-reactant and for ordinary by-products.", "net": {"reaction": "Co(acac)2(g) + 2 SiH2I2(g) → CoSi2(s) + 3/2 CH3CCC(CH3)O(g) + 5/2 CO(g) + 5/2 H2(g) + 4 HI(g)", "electronic energy, and free energy at 200, 300 and 400 °C with each gas at 1 bar, in eV": {"rev-vdW-DF2": [7.57, 1.36, 0.27, -0.83], "r²SCAN+rVV10": [8.94, 2.73, 1.64, 0.54], "optB88-vdW": [7.89, 1.69, 0.59, -0.51], "RPBE": [6.77, 0.56, -0.53, -1.63]}, "agreement": "The functionals disagree on the sign at 300 °C, where they differ by up to 2.17 eV, or 286% of its mean size.", "by_other_methods": {"about": "Enthalpy at 298 K, partly from measurement. The gases and the solid's free atoms are in each method, in Gaussians, with rev-vdW-DF2's vibrations. The atoms condense by their elements' measured enthalpies of sublimation (CRC Handbook, 2000), and a compound forms from its elements in rev-vdW-DF2. It has no spin–orbit coupling, whose lowering of a heavy atom would put deposition further downhill. No rate or simulation uses it. Against the tabulated enthalpies of 12 reductions of gaseous halides and oxides by H₂, the mean absolute error was 0.46 eV (20% of the mean size) in ωB97M-V, 0.55 (23%) in ωB97M(2) and 0.35 (15%) in CCSD(T). So ωB97M-V missed our pass mark (0.5 eV and 15%). On the 26 reactions by which the slabs' methods were checked, the mean absolute error was 0.72 eV (21% of the mean size) in ωB97M-V, 0.85 (25%) in ωB97M(2) and 0.32 (9.4%) in CCSD(T). On the 3 that burn ligands, the mean absolute error was 1.68 eV (2.7% of the mean size) in ωB97M-V, 1.68 (2.7%) in ωB97M(2) and 0.32 (2.1%) in CCSD(T) (on the 1 that gave a value). No scored case had Rh or Ir. The double hybrid ωB97M(2) can break down on Ni and Co complexes: it gives 4.0 eV for Ni(CO)4 → Ni + 4 CO, over twice CCSD(T)'s 1.9. No scored case had Co.", "enthalpy_at_25_°C_eV": {"ωB97M-V": 6.46, "ωB97M(2)": 6.47}}}, "doses": [{"dose": "Co(acac)2", "sum": "Co(acac)2(g) + 2 Si* → CoSi2(s) + 3/2 CH3CCC(CH3)O(g) + 1/2 CH2CCCCH* + 7/4 H2(g) + 5/2 O*", "steps": [{"step": "Co(acac)2(g) → Co(acac)2*", "rev-vdW-DF2": [-3.08, 0.0, 3.7, 3.7, 3.6], "r²SCAN+rVV10": [-3.24, 0.0, 3.7, 3.7, 3.6], "optB88-vdW": [-3.13, 0.0, 3.7, 3.7, 3.6], "RPBE": [-0.18, 0.0, -2.6, -2.8, -2.9]}, {"step": "Co(acac)2* → Co(acac)* + acac*", "rev-vdW-DF2": [-1.63, 0.94, 3.5, 5.3, 6.5], "r²SCAN+rVV10": [-1.48, 0.51, 8.1, 9.1, 9.7], "optB88-vdW": [-1.41, 0.9, 4.0, 5.6, 6.8], "RPBE": [-1.59, 0.23, 11.1, 11.5, 11.8], "bonds_at_the_saddle": "Co–O 2.28 Å", "log10_prefactor": 13.6}, {"step": "Co(acac)* → Co(CH3C(O)CC(CH3)O)* + H*", "note": "Its top is the highest of several saddles.", "rev-vdW-DF2": [-0.03, 0.65, 6.7, 7.8, 8.6], "r²SCAN+rVV10": [-0.09, 0.73, 5.8, 7.1, 8.0], "optB88-vdW": [0.02, 0.7, 6.1, 7.4, 8.2], "RPBE": [-0.14, 0.53, 8.0, 8.9, 9.6], "bonds_at_the_saddle": "C–H 1.11 Å", "log10_prefactor": 13.5}, {"step": "Co(CH3C(O)CC(CH3)O)* → Co* + CH3C(O)CC(CH3)O*", "rev-vdW-DF2": [-0.48, 0.37, 8.7, 9.4, 9.9], "r²SCAN+rVV10": [-0.53, 0.36, 8.7, 9.4, 9.9], "optB88-vdW": [-0.57, 0.3, 9.3, 9.9, 10.3], "RPBE": [-0.43, 0.15, 10.9, 11.2, 11.5], "bonds_at_the_saddle": "Co–C 2.70 Å", "log10_prefactor": 12.6}, {"step": "acac* → CH3C(O)CC(CH3)O* + H*", "rev-vdW-DF2": [0.21, 0.66, 8.1, 9.1, 9.8], "r²SCAN+rVV10": [0.15, 0.7, 7.6, 8.6, 9.4], "optB88-vdW": [0.2, 0.67, 7.9, 8.9, 9.7], "RPBE": [0.23, 0.73, 7.3, 8.4, 9.2], "bonds_at_the_saddle": "C–H 1.88 Å", "log10_prefactor": 14.8}, {"step": "CH3C(O)CC(CH3)O* → CH3CCC(CH3)O* + O*", "times": "2", "rev-vdW-DF2": [-0.99, 0.58, 7.4, 8.4, 9.2], "r²SCAN+rVV10": [-1.04, 0.54, 7.8, 8.8, 9.5], "optB88-vdW": [-1.01, 0.68, 6.2, 7.5, 8.4], "RPBE": [-1.11, 0.47, 8.6, 9.4, 10.0], "bonds_at_the_saddle": "C–O 1.72 Å", "log10_prefactor": 13.5}, {"step": "CH3CCC(CH3)O* → CH3CCCCH3* + O*", "times": "1/2", "rev-vdW-DF2": [-0.79, 0.74, 4.8, 6.1, 7.0], "r²SCAN+rVV10": [-0.84, 0.65, 5.8, 6.9, 7.6], "optB88-vdW": [-0.82, 0.85, 3.7, 5.2, 6.2], "RPBE": [-0.79, 1.11, 0.9, 2.8, 4.2], "bonds_at_the_saddle": "C–O 1.54 Å", "log10_prefactor": 12.6}, {"step": "CH3CCC(CH3)O* → CH3CCC(CH3)O(g)", "times": "3/2", "rev-vdW-DF2": [3.11, 3.11, -12.3, -6.6, -2.7], "r²SCAN+rVV10": [3.43, 3.43, -15.7, -9.4, -5.1], "optB88-vdW": [3.11, 3.11, -12.3, -6.6, -2.7], "RPBE": [1.78, 1.78, 1.9, 5.0, 7.2], "log10_prefactor": 20.7}, {"step": "CH3CCCCH3* → CH3CCCCH2* + H*", "times": "1/2", "rev-vdW-DF2": [0.08, 0.54, 7.4, 8.2, 8.7], "r²SCAN+rVV10": [-0.12, 0.38, 9.2, 9.6, 10.0], "optB88-vdW": [0.07, 0.65, 6.2, 7.2, 7.9], "RPBE": [0.29, 0.95, 3.1, 4.6, 5.7], "bonds_at_the_saddle": "C–H 1.56 Å", "log10_prefactor": 12.9}, {"step": "CH3CCCCH2* → CH2CCCCH2* + H*", "times": "1/2", "rev-vdW-DF2": [0.37, 0.73, 6.2, 7.3, 8.0], "r²SCAN+rVV10": [0.3, 0.74, 6.0, 7.2, 8.0], "optB88-vdW": [0.51, 0.88, 4.5, 5.9, 6.9], "RPBE": [0.69, 1.02, 3.0, 4.7, 5.9], "bonds_at_the_saddle": "C–H 1.72 Å", "log10_prefactor": 13.6}, {"step": "CH2CCCCH2* → CH2CCCCH* + H*", "times": "1/2", "rev-vdW-DF2": [0.18, 0.6, 7.4, 8.4, 9.0], "r²SCAN+rVV10": [0.01, 0.55, 8.0, 8.8, 9.4], "optB88-vdW": [0.26, 0.67, 6.7, 7.8, 8.6], "RPBE": [0.29, 0.75, 5.9, 7.1, 8.0], "bonds_at_the_saddle": "C–H 1.73 Å", "log10_prefactor": 13.7}, {"step": "2 H* → H2*", "times": "7/4", "rev-vdW-DF2": [0.13, 0.34, 10.7, 11.4, 11.8], "r²SCAN+rVV10": [0.29, 0.49, 9.2, 10.1, 10.7], "optB88-vdW": [0.09, 0.34, 10.7, 11.4, 11.8], "RPBE": [0.07, 0.31, 11.1, 11.7, 12.1], "bonds_at_the_saddle": "H–H 1.38 Å", "log10_prefactor": 14.4}, {"step": "H2* → H2(g)", "times": "7/4", "rev-vdW-DF2": [0.39, 0.39, 11.3, 11.8, 12.2], "r²SCAN+rVV10": [0.52, 0.52, 9.9, 10.7, 11.2], "optB88-vdW": [0.36, 0.36, 11.6, 12.1, 12.4], "RPBE": [0.22, 0.22, 13.0, 13.1, 13.1], "log10_prefactor": 15.3}, {"step": "Co* → Co(s)", "reaction_energy_eV": {"rev-vdW-DF2": 1.18, "r²SCAN+rVV10": 1.08, "optB88-vdW": 1.07, "RPBE": 1.26}}, {"step": "Co(s) + Si* → CoSi(s)", "reaction_energy_eV": {"rev-vdW-DF2": -1.18, "r²SCAN+rVV10": -0.94, "optB88-vdW": -1.02, "RPBE": -1.03}}, {"step": "CoSi(s) + Si* → CoSi2(s)", "reaction_energy_eV": {"rev-vdW-DF2": -0.18, "r²SCAN+rVV10": -0.16, "optB88-vdW": -0.19, "RPBE": -0.08}}]}, {"dose": "SiH2I2", "sum": "1/2 CH2CCCCH* + 2 SiH2I2(g) + 5/2 O* → 5/2 CO(g) + 3/4 H2(g) + 4 HI(g) + 2 Si*", "steps": [{"step": "CH2CCCCH* → CH2CCC* + CH*", "times": "1/2", "rev-vdW-DF2": [0.23, 1.3, 0.3, 2.6, 4.3], "r²SCAN+rVV10": [0.05, 1.39, -0.7, 1.8, 3.6], "optB88-vdW": [0.2, 1.17, 1.7, 3.8, 5.3], "RPBE": [0.09, 1.16, 1.7, 3.8, 5.3], "bonds_at_the_saddle": "C–C 2.39 Å", "log10_prefactor": 14.0}, {"step": "SiH2I2(g) → SiH2I2*", "times": "2", "rev-vdW-DF2": [-0.98, 0.0, 4.7, 4.6, 4.6], "r²SCAN+rVV10": [-1.06, 0.0, 4.7, 4.6, 4.6], "optB88-vdW": [-1.03, 0.0, 4.7, 4.6, 4.6], "RPBE": [0.03, 0.03, -0.3, 0.0, 0.3]}, {"step": "CH2CCC* → CH2C* + C2*", "times": "1/2", "rev-vdW-DF2": [0.79, 1.68, -3.9, -0.9, 1.3], "r²SCAN+rVV10": [0.79, 1.7, -4.2, -1.1, 1.1], "optB88-vdW": [0.6, 1.6, -3.0, -0.2, 1.9], "RPBE": [0.72, 1.64, -3.5, -0.6, 1.5], "bonds_at_the_saddle": "C–C 2.31 Å", "log10_prefactor": 13.9}, {"step": "SiH2I2* → SiHI2* + H*, with no saddle by assumption", "times": "2", "note": "Many starts of SiH2I2* fell apart as they relaxed on the learned potential PET-MAD, so the simulation lets it split and rejoin with no saddle, beside any path that has one. DFT didn't test that.", "reaction_energy_eV": {"rev-vdW-DF2": -0.91, "r²SCAN+rVV10": -1.12, "optB88-vdW": -0.78, "RPBE": -0.73}}, {"step": "SiHI2* → SiI2* + H*", "times": "2", "rev-vdW-DF2": [-0.06, 0.25, 10.9, 11.3, 11.6], "r²SCAN+rVV10": [-0.04, 0.28, 10.6, 11.1, 11.4], "optB88-vdW": [0.01, 0.27, 10.7, 11.1, 11.4], "RPBE": [-0.06, 0.07, 12.7, 12.8, 12.9], "bonds_at_the_saddle": "Si–H 2.14 Å", "log10_prefactor": 13.5}, {"step": "SiI2* → SiI* + I*", "times": "2", "rev-vdW-DF2": [-0.55, 0.27, 9.5, 10.0, 10.3], "r²SCAN+rVV10": [-0.93, 0.16, 10.7, 11.0, 11.2], "optB88-vdW": [-0.44, 0.24, 9.8, 10.3, 10.6], "RPBE": [-0.71, 0.2, 10.2, 10.6, 10.9], "bonds_at_the_saddle": "I–Si 3.32 Å", "log10_prefactor": 12.4}, {"step": "CH2C* → CHC* + H*", "times": "1/2", "rev-vdW-DF2": [0.41, 1.16, 2.1, 4.0, 5.4], "r²SCAN+rVV10": [0.14, 0.96, 4.3, 5.8, 6.9], "optB88-vdW": [0.56, 1.36, 0.0, 2.3, 3.9], "RPBE": [0.53, 1.21, 1.6, 3.6, 5.1], "bonds_at_the_saddle": "C–H 1.55 Å", "log10_prefactor": 14.3}, {"step": "CHC* → C2* + H*", "times": "1/2", "rev-vdW-DF2": [0.43, 1.29, 0.8, 3.1, 4.6], "r²SCAN+rVV10": [0.31, 1.4, -0.4, 2.0, 3.7], "optB88-vdW": [0.41, 1.31, 0.6, 2.9, 4.5], "RPBE": [0.49, 1.3, 0.7, 2.9, 4.5], "bonds_at_the_saddle": "C–H 1.61 Å", "log10_prefactor": 14.4}, {"step": "SiI* → Si* + I*", "times": "2", "rev-vdW-DF2": [0.08, 0.39, 8.5, 9.3, 9.8], "r²SCAN+rVV10": [0.06, 0.54, 7.0, 8.0, 8.7], "optB88-vdW": [0.0, 0.35, 9.0, 9.7, 10.1], "RPBE": [0.31, 0.72, 5.1, 6.4, 7.3], "bonds_at_the_saddle": "Si–I 3.06 Å", "log10_prefactor": 12.7}, {"step": "C2* → 2 C*", "rev-vdW-DF2": [0.64, 1.59, -3.5, -0.6, 1.4], "r²SCAN+rVV10": [0.49, 1.84, -6.2, -2.8, -0.5], "optB88-vdW": [0.66, 1.55, -3.1, -0.3, 1.7], "RPBE": [0.55, 1.69, -4.5, -1.5, 0.7], "bonds_at_the_saddle": "C–C 2.17 Å", "log10_prefactor": 13.3}, {"step": "CH* + O* → HCO*", "times": "5/2", "rev-vdW-DF2": [1.52, 1.95, -7.4, -3.8, -1.3], "r²SCAN+rVV10": [1.79, 2.25, -10.7, -6.5, -3.6], "optB88-vdW": [1.5, 1.96, -7.5, -3.9, -1.4], "RPBE": [1.47, 2.02, -8.1, -4.4, -1.8], "bonds_at_the_saddle": "C–O 1.76 Å", "log10_prefactor": 13.3}, {"step": "HCO* → CO* + H*", "times": "5/2", "rev-vdW-DF2": [-0.49, 0.72, 6.4, 7.7, 8.6], "r²SCAN+rVV10": [-0.57, 0.77, 6.0, 7.3, 8.3], "optB88-vdW": [-0.44, 0.79, 5.8, 7.2, 8.2], "RPBE": [-0.67, 0.61, 7.6, 8.7, 9.4], "bonds_at_the_saddle": "C–H 1.13 Å", "log10_prefactor": 14.1}, {"step": "CO* → CO(g)", "times": "5/2", "rev-vdW-DF2": [1.72, 1.72, -1.8, 1.2, 3.3], "r²SCAN+rVV10": [1.85, 1.85, -3.2, 0.1, 2.4], "optB88-vdW": [1.71, 1.71, -1.7, 1.3, 3.4], "RPBE": [1.39, 1.39, 1.7, 4.1, 5.8], "log10_prefactor": 16.3}, {"step": "C* + H* → CH*", "times": "2", "rev-vdW-DF2": [-0.91, 0.87, 4.3, 5.9, 7.0], "r²SCAN+rVV10": [-0.86, 1.02, 2.8, 4.7, 6.0], "optB88-vdW": [-0.91, 0.89, 4.2, 5.8, 6.9], "RPBE": [-0.96, 0.9, 4.0, 5.7, 6.8], "bonds_at_the_saddle": "C–H 1.75 Å", "log10_prefactor": 13.6}, {"step": "2 H* → H2*", "times": "3/4", "values": "as above"}, {"step": "H2* → H2(g)", "times": "3/4", "values": "as above"}, {"step": "H* + I* → HI*", "times": "4", "rev-vdW-DF2": [1.24, 1.34, -0.2, 2.3, 4.0], "r²SCAN+rVV10": [1.54, 1.64, -3.3, -0.3, 1.8], "optB88-vdW": [1.17, 1.3, 0.3, 2.6, 4.3], "RPBE": [1.07, 1.21, 1.2, 3.4, 5.0], "bonds_at_the_saddle": "I–H 1.73 Å", "log10_prefactor": 14.1}, {"step": "HI* → HI(g)", "times": "4", "rev-vdW-DF2": [0.53, 0.53, 9.4, 10.3, 10.8], "r²SCAN+rVV10": [0.58, 0.58, 8.9, 9.9, 10.5], "optB88-vdW": [0.57, 0.57, 9.1, 9.9, 10.6], "RPBE": [0.09, 0.09, 13.0, 13.1, 13.1], "log10_prefactor": 14.9}]}]}, "competing_reactions": {"fastest_steps_of_each_reactant_and_ligand": {"Co(acac)2*": [{"step": "Co(acac)2* → Co(acac)* + acac*", "values": "as above"}, {"step": "Co(acac)2* → Co(CH3C(O)CC(CH3)O)(acac)* + H*", "rev-vdW-DF2": [0.56, 1.27, 2.1, 4.2, 5.6], "r²SCAN+rVV10": [0.66, 1.43, 0.4, 2.8, 4.5], "optB88-vdW": [0.7, 1.3, 1.8, 3.9, 5.5], "RPBE": [0.32, 1.31, 1.7, 3.8, 5.4], "bonds_at_the_saddle": "C–H 1.83 Å", "log10_prefactor": 15.4}, {"step": "Co(acac)2* + H* → Co(acac)* + Hacac*", "note": "Its top isn't a converged saddle, but is held where a learned potential's was.", "rev-vdW-DF2": [-1.21, -9.1, -5.1, -2.4], "r²SCAN+rVV10": [-0.93, 2.24, -10.4, -6.3, -3.3], "optB88-vdW": [-0.95, 2.11, -9.0, -5.1, -2.3], "RPBE": [-1.01, 1.92, -6.9, -3.4, -0.9], "log10_prefactor": 13.5}, {"step": "Co(acac)2* → Co(acac)2(g)", "rev-vdW-DF2": [3.08, 3.08, -11.7, -6.0, -2.0], "r²SCAN+rVV10": [3.24, 3.24, -13.3, -7.3, -3.2], "optB88-vdW": [3.13, 3.13, -12.1, -6.4, -2.3], "RPBE": [0.18, 0.18, 13.0, 13.1, 13.1], "log10_prefactor": 21.1}], "SiH2I2*": [{"step": "SiH2I2* → SiHI2* + H*, with no saddle by assumption", "values": "as above"}, {"step": "SiH2I2* → SiHI2* + H*", "note": "Its lowest proposed path had no saddle. Any further barrier is the height of a pose on that path over the lowest one.", "rev-vdW-DF2": [-0.91, 0.21, 10.8, 11.3, 11.7], "r²SCAN+rVV10": [-1.12, 0.26, 10.3, 10.9, 11.3], "optB88-vdW": [-0.78, 0.17, 11.3, 11.7, 12.0], "RPBE": [-0.73, 0.06, 12.4, 12.6, 12.8], "log10_prefactor": 13.2}, {"step": "SiH2I2* → SiH2I* + I*", "rev-vdW-DF2": [-1.14, 0.26, 10.0, 10.5, 10.8], "r²SCAN+rVV10": [-1.37, 0.33, 9.3, 9.9, 10.3], "optB88-vdW": [-1.03, 0.29, 9.6, 10.2, 10.5], "RPBE": [-0.98, 0.34, 9.1, 9.7, 10.2], "bonds_at_the_saddle": "Si–I 2.64 Å", "log10_prefactor": 12.8}, {"step": "SiH2I2* → SiH2I2(g)", "rev-vdW-DF2": [0.98, 0.98, 7.3, 8.9, 10.0], "r²SCAN+rVV10": [1.06, 1.06, 6.4, 8.2, 9.4], "optB88-vdW": [1.03, 1.03, 6.7, 8.4, 9.6], "RPBE": [-0.03, 0.0, 13.0, 13.1, 13.1], "log10_prefactor": 17.5}], "acac*": [{"step": "acac* → CH3C(O)CC(CH3)O* + H*", "values": "as above"}, {"step": "acac* → CH3C(CH)O* + CH3CO*", "rev-vdW-DF2": [-0.03, 0.61, 7.5, 8.6, 9.4], "r²SCAN+rVV10": [-0.15, 0.64, 7.2, 8.3, 9.1], "optB88-vdW": [-0.02, 0.61, 7.6, 8.6, 9.4], "RPBE": [-0.21, 0.52, 8.5, 9.4, 10.1], "bonds_at_the_saddle": "C–C 2.16 Å", "log10_prefactor": 14.0}, {"step": "acac* → CH3CCHC(CH3)O* + O*", "rev-vdW-DF2": [-1.22, 0.56, 7.6, 8.5, 9.2], "r²SCAN+rVV10": [-1.37, 0.56, 7.5, 8.5, 9.2], "optB88-vdW": [-1.24, 0.59, 7.2, 8.2, 8.9], "RPBE": [-1.21, 0.67, 6.4, 7.5, 8.4], "bonds_at_the_saddle": "C–O 1.78 Å", "log10_prefactor": 13.4}]}, "the_precursor_alone": {"about": "One dose and purge of the precursor on the clean face at 400 °C, in rev-vdW-DF2's simulation.", "gases_given_off_less_taken_up_per_nm2": {"H2(g)": 4.1, "Co(acac)2(g)": -1.1, "C2H2(g)": 0.23, "CH3CCH(g)": 0.22}, "left_on_each_nm2": {"Si*": 7.1, "O*": 4.2, "Co*": 3.9, "CH2CCCCH*": 1.5, "CH2CCC*": 0.47, "C2*": 0.13}, "one_of_its_routes": "Co(acac)2(g) → Co* + 2 CH2CCCCH* + 4 H2(g) + 4 O*", "steps": [{"step": "Co(acac)2(g) → Co(acac)2*", "values": "as above"}, {"step": "Co(acac)2* → Co(acac)* + acac*", "values": "as above"}, {"step": "Co(acac)* → Co(CH3C(O)CC(CH3)O)* + H*", "values": "as above"}, {"step": "Co(CH3C(O)CC(CH3)O)* → Co* + CH3C(O)CC(CH3)O*", "values": "as above"}, {"step": "acac* → CH3C(O)CC(CH3)O* + H*", "values": "as above"}, {"step": "CH3C(O)CC(CH3)O* → CH3CCC(CH3)O* + O*", "times": "2", "values": "as above"}, {"step": "CH3CCC(CH3)O* → CH3CCCCH3* + O*", "times": "2", "values": "as above"}, {"step": "CH3CCCCH3* → CH3CCCCH2* + H*", "times": "2", "values": "as above"}, {"step": "CH3CCCCH2* → CH2CCCCH2* + H*", "times": "2", "values": "as above"}, {"step": "CH2CCCCH2* → CH2CCCCH* + H*", "times": "2", "values": "as above"}, {"step": "2 H* → H2*", "times": "4", "values": "as above"}, {"step": "H2* → H2(g)", "times": "4", "values": "as above"}]}, "by_thermodynamics": {"about": "Each reactant's most favourable overall reaction by itself or with the film, whatever its rate, among the calculated solids and this network's gases, by rev-vdW-DF2's free energy at 300 °C.", "Co(acac)2": {"reaction": "13 CoSi2(s) + Co(acac)2(g) → 14 CoSi(s) + 2 SiO2(s) + 10 SiC(s) + 7 H2(g)", "electronic energy, and free energy at 200, 300 and 400 °C with each gas at 1 bar, in eV": {"rev-vdW-DF2": [-13.3, -16.89, -17.33, -17.77], "r²SCAN+rVV10": [-13.36, -16.95, -17.39, -17.83], "optB88-vdW": [-13.88, -17.47, -17.92, -18.35], "RPBE": [-9.16, -12.75, -13.19, -13.63]}, "agreement": "The functionals agree on the sign at 300 °C, where they differ by up to 4.73 eV, or 29% of its mean size."}, "SiH2I2": {"reaction": "SiH2I2(g) → 1/2 Si(s) + 1/2 SiI4(g) + H2(g)", "electronic energy, and free energy at 200, 300 and 400 °C with each gas at 1 bar, in eV": {"rev-vdW-DF2": [-0.11, -0.29, -0.32, -0.35], "r²SCAN+rVV10": [-0.06, -0.24, -0.27, -0.3], "optB88-vdW": [-0.1, -0.27, -0.3, -0.34], "RPBE": [0.06, -0.11, -0.14, -0.17]}, "agreement": "The functionals agree on the sign at 300 °C, where they differ by up to 0.18 eV, or 70% of its mean size."}}, "decomposition_in_the_gas": {"method": "Single points in Gaussian bases in our DFT code, on PBE0-D3(BJ) structures, for the single steps that a search with the learned potential OrbMol-v2 found likeliest. Saddles have transition-state theory's rates, and bonds that break without one a ceiling, from rejoining at every collision. The rates are for 10 Pa of the vapour in 100 Pa of N2, and are forward ones alone, so less is lost where the products rejoin. Surfaces, chains and routes of several steps aren't counted, and can be far faster. Against 5 measured rates of silanes' and aluminium alkyls' eliminations at high pressure, the rates were off by a mean factor of 18.1 in ωB97M-V, 19.8 in PBE0-D3(BJ) and 86.0 in r²SCAN-D4. As free-energy barriers, in ωB97M-V, 8 differences between them of over 0.2 eV (0.68 on average) were 29% off, and 100% had the right sign. So ωB97M-V missed our pass mark (tenfold, with differences under 50% off and 85% right in sign). No transition metal's rate was checked, nor the slowing at low pressure. These rates aren't in the simulation.", "Co(acac)2": {"fastest_at_400_°C": "Co(acac)2 → Co(acac)(CH3) + CH3C(O)CHCO", "log10 of a ceiling on the calculated channels' forward rate per second at 200, 300 and 400 °C": {"ωB97M-V": [-13.3, -8.4, -4.9], "PBE0-D3(BJ)": [-13.6, -8.6, -5.1], "r²SCAN-D4": [-11.6, -6.2, -3.0], "ωB97M(2)": [-12.9, -8.0, -4.6]}}, "SiH2I2": {"fastest_at_400_°C": "SiH2I2 → SiHI + HI", "log10 of the calculated channels' forward rate per second at 200, 300 and 400 °C": {"ωB97M-V": [-13.2, -8.7, -5.7], "PBE0-D3(BJ)": [-14.2, -9.5, -6.2], "r²SCAN-D4": [-14.1, -9.3, -6.1], "ωB97M(2)": [-13.8, -9.3, -6.1], "CCSD(T)": [-13.5, -9.0, -5.8]}}}}, "simulated_growth": {"about": "Simulated every 25 °C. Growth is the metal's atoms a nm² in the last cycle, and counts from 0.15. It's unlimited, as in chemical vapour deposition, if it's over 30 or if a dose of the precursor by itself still deposits over a quarter as much after 200 to 1,900 s of it, on the shared steps, which lack any traps or routes that this cycle's add. That deposit may then still be changing, by tenfold or more. What one reactant deposits otherwise is named at about that share, and etching is a net loss of the metal. Such rates assume an endless supply of gas. Self-limited growth needn't be saturated, since the cycle may clear the residues that stop a reactant by itself. A window is where growth is self-limited, the metal's share of the deposit is within 9 at.% of the film's, the precursor doesn't go on depositing with its residues, and no foreign solid is named. One is named only if it's favoured at the end of every dose (in unlimited growth, of the precursor's), among the elements and the incomplete set of compounds, nearly all binary, that were calculated. The face also has to hold over one atom a nm² of each of its foreign elements, even if only in whole ligands, so a solid may be favoured within a window too. Of several, the one that gains most for each of its atoms is named, though another may be more stable. All four functionals put every checked deposition from a halide, a carbonyl or RuO4 too far uphill, by about half of its enthalpy's mean size, so a lack of growth, or etching, may be false even where they agree.", "doubt": "The precursor's carbon has no sink in the model's main runs, so any that stays shuts the face, and limits the growth by assumption. A lack of deposition by the precursor alone, or a window's upper end, is therefore no sign that it's stable. In the other limit, if its carbon can also become graphite with no barrier, which may be too easy, the precursor alone still stops up to 650 °C in rev-vdW-DF2. Other residues, or fragments that don't reach bare C, can still shut the face, so that is no sign of stability either. Each functional takes free Co(acac)2 at its own lowest spin, with 1 unpaired electron in rev-vdW-DF2, but 3 in r²SCAN+rVV10. On the face they all began from rev-vdW-DF2's spin, so one that favours another may bind it too weakly, by up to several tenths of an eV.", "rev-vdW-DF2": {"outcomes": {"50 to 625 °C": "no growth of CoSi2, with solid C favoured", "650 °C": "unlimited growth, with solid C favoured"}, "°C": [100, 150, 200, 250, 300, 350, 400], "Co in a cycle": [0.0057, 0, 0, 0, 0, 0, 0], "Si in a cycle": [0.011, 0, 0, 0, 0, 0, 0], "Co from the precursor alone, with no sink for its carbon": [0, 0, 0, 0, 0, 0, 0], "Co from the precursor alone, if its residues can form solids, and its carbon graphite, with no barrier": [0, 0, 0, 0, 0, 0.019, 0.0069], "still_changing_in_the_last_cycle": "100 °C", "C left in broken ligands by its first dose": [20, 19, 15, 9.4, 9.5, 9.6, 9.5], "at_400_°C_where_the_cycles_give_no_growth": {"left_on_each_nm2": {"Si*": 15, "O*": 4.6, "CH2CCC*": 1.7, "C2*": 0.76}, "most_limiting_step": "Co(acac)2* → Co(CH3C(O)CC(CH3)O)(acac)* + H*, in the dose and purge of Co(acac)2. Its barrier on the bare face is 1.27 eV. Made ten times faster both ways, it raises the growth a few cycles later from 5.2e-06 to 1.1e-05, the most of 36 tried that pile up no residue. Over the last 20 of 200 more cycles the mean growth is 6.9e-06 with that haste, and 1.9e-06 without."}}, "r²SCAN+rVV10": {"outcomes": {"50 °C": "no growth of CoSi2, with solid SiO2 favoured", "75 to 650 °C": "no growth of CoSi2, with solid C favoured"}, "°C": [100, 150, 200, 250, 300, 350, 400], "Co in a cycle": [0, 0, 0, 0, 0, 0, 0], "Si in a cycle": [0.01, 0, 0, 0, 0, 0, 0], "Co from the precursor alone, with no sink for its carbon": [0, 0, 0, 0, 0, 0, 0], "Co from the precursor alone, if its residues can form solids, and its carbon graphite, with no barrier": [0, 0, 0, 0, 0, 0, 0.015], "still_changing_in_the_last_cycle": "125 °C", "C left in broken ligands by its first dose": [12, 12, 10, 10, 10, 10, 9.7], "at_400_°C_where_the_cycles_give_no_growth": {"left_on_each_nm2": {"Si*": 15, "O*": 4.9, "CH2CCC*": 1.5, "C2*": 1.0}, "most_limiting_step": "The face is still slowly filling with C and O, of which the doses remove less than they bring."}}, "optB88-vdW": {"outcomes": {"50 to 575 °C": "no growth of CoSi2, with solid C favoured", "600 to 650 °C": "self-limited growth, with solid C favoured"}, "°C": [100, 150, 200, 250, 300, 350, 400], "Co in a cycle": [0, 0, 0, 0, 0, 0, 0], "Si in a cycle": [0, 0, 0, 0, 0, 0, 0], "Co from the precursor alone, with no sink for its carbon": [0, 0, 0, 0, 0, 0, 0], "Co from the precursor alone, if its residues can form solids, and its carbon graphite, with no barrier": [0, 0, 0, 0, 0, 0, 0], "C left in broken ligands by its first dose": [22, 20, 12, 7.9, 8.8, 8.7, 8.4], "at_400_°C_where_the_cycles_give_no_growth": {"left_on_each_nm2": {"Si*": 15, "O*": 5.7, "CH2CCC*": 1.4, "C2*": 0.67}, "most_limiting_step": "None was found within a few cycles, but making C* + O* → CO* ten times faster both ways helps later. Over the last 20 of 200 more cycles the mean growth is 0.0044 with that haste, and 5.8e-07 without. No other step was followed so long."}}, "RPBE": {"outcomes": {"50 to 650 °C": "no growth of CoSi2"}, "°C": [100, 150, 200, 250, 300, 350, 400], "Co in a cycle": [0, 0, 0, 0, 0, 0.0075, 0.0062], "Si in a cycle": [0, 0, 0, 0, 0.0082, 0.015, 0.012], "Co from the precursor alone, with no sink for its carbon": [0, 0, 0, 0, 0, 0, 0], "Co from the precursor alone, if its residues can form solids, and its carbon graphite, with no barrier": [0, 0, 0, 0, 0, 0, 0], "still_changing_in_the_last_cycle": "350 to 425 °C", "C left in broken ligands by its first dose": [0.0076, 0.0057, 0, 0, 0, 0, 0], "at_400_°C_where_the_cycles_give_no_growth": {"left_on_each_nm2": {"Si*": 15, "Co*": 1.8, "O*": 0.39, "C2*": 0.078}, "most_limiting_step": "None was confirmed. Making SiH2I2* → SiHI2* + H* ten times faster both ways raises the growth a few cycles later from 0.0054 to 0.016, the most of 21 tried that pile up no residue, but that gain fades. Over the last 20 of 200 more cycles the mean growth is 0.0014 with that haste, and 0.0011 without. No other step was followed so long."}}, "rev-vdW-DF2, if every adsorbate crowds every other": {"50 to 125 °C": "no growth of CoSi2, with solid C favoured", "150 to 375 °C": "no growth of CoSi2, with solid SiO2 favoured", "400 to 475 °C": "no growth of CoSi2, with solid C favoured", "500 to 650 °C": "no growth of CoSi2, with solid SiO2 favoured"}, "rev-vdW-DF2, if a metal atom can join or leave the film with one halogen, as at a kink": {"50 to 625 °C": "no growth of CoSi2, with solid C favoured", "650 °C": "unlimited growth, with solid C favoured"}}, "one_simulated_cycle": {"about": "Cycle 100 of rev-vdW-DF2's simulation at 400 °C, on each nm². Only the largest amounts are given.", "doses": [{"dose": "Co(acac)2", "gases_given_off_less_taken_up": {}, "left_after_its_purge": {"Si*": 15, "O*": 4.6, "CH2CCC*": 1.7, "C2*": 0.75}, "change_in_solids": {}}, {"dose": "SiH2I2", "gases_given_off_less_taken_up": {"H2(g)": 0.011, "SiH2I2(g)": -0.011, "SiI2(g)": 0.011}, "left_after_its_purge": {"Si*": 15, "O*": 4.6, "CH2CCC*": 1.7, "C2*": 0.76}, "change_in_solids": {}}]}, "simulated_window_up_to_400_°C": {"rev-vdW-DF2": "none", "r²SCAN+rVV10": "none", "optB88-vdW": "none", "RPBE": "none", "agreement": "No functional has one.", "rev-vdW-DF2, if every adsorbate crowds every other": "none", "rev-vdW-DF2, if a metal atom can join or leave the film with one halogen, as at a kink": "none"}}